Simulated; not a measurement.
{"formula": "AuHg3Br", "space_group": "R-3m", "property": "electric field gradients and quadrupole couplings", "method": {"name": "r²SCAN+rVV10", "program": "dft", "known_error": "These runs use's own PAW data, which differ from the ground state's."}, "notes": ["The gradients are for atoms at rest. Vzz is the tensor's principal value of largest size. A coupling is the size of eQVzz/h, for the isotope's tabulated quadrupole moment Q (Stone, IAEA, INDC(NDS)-0833, 2021).", "Spin–orbit coupling is left out, which can move the gradients at and beside Au and Hg. In our tests it moved some heavy elements' by next to nothing, and Bi's in Bi₂Se₃ by over half.", "We haven't compared a gradient at Hg with measurement, so the known error doesn't cover it."], "caution": "Some of these results are doubtful; see the notes after them.", "values": {"sites": {"Au": {"Vzz_1e21_V_per_m2": 22.7, "asymmetry": 0.0, "Vzz_axis": "along c", "isotope": "197Au", "quadrupole_coupling_size_MHz": 300, "highest_NQR_line_MHz": 150}, "Hg": {"Vzz_1e21_V_per_m2": -39.7, "asymmetry": 0.26, "isotope": "201Hg", "quadrupole_coupling_size_MHz": 372, "highest_NQR_line_MHz": 188}, "Br": {"Vzz_1e21_V_per_m2": 13.6, "asymmetry": 0.0, "isotope": "79Br", "quadrupole_coupling_size_MHz": 101, "highest_NQR_line_MHz": 50.7}}}, "structure": {"cell": {"a": 8.364, "c": 6.871}, "sites": [["Au", "3a", 0, 0, 0], ["Hg", "9d", 0.5, 0, 0.5], ["Br", "3b", 0, 0, 0.5]], "relaxed_in": "r²SCAN+rVV10", "starting_structure": "a calculated one from the Alexandria database"}, "ground_state": {"method": "r²SCAN+rVV10", "program": "dft", "energy_above_hull_meV_per_atom": 75, "magnetic_order": "none"}, "notes_on_the_results": {"notes": ["By Löwdin's projections in the DFT code, Au's d orbitals hold 9.76 electrons, and dxy + dx²−y² − (dxz + dyz)/2 − dz² is −0.07, with z along the axis of Vzz. These counts move charge from anions to cations, so they compare only between sites with like neighbours, and to about 0.03 electron. A positive imbalance makes Vzz more positive, but uneven p orbitals, which aren't counted, often outweigh it.", "The gradient at Au is less sure than the known error says. Those of linear gold(I) were 11 to 38% too small, and those of square-planar gold(III) up to 1.9 mm/s off, most of all where the measured one is near zero.", "At Hg and Br, a coarser mesh of k-points may change the gradient by up to a quarter, or by 0.04 × 10²¹ V/m² where it is small.", "The remaining notes are on the crystal's structure and ground state.", "The crystal's relaxation began in space group C2/m with 10 atoms in the primitive cell, and ended within 0.03 Å of the higher symmetry of space group R-3m.", "Started from a learned potential's guess instead, DFT relaxes the crystal into another form, with space group Imma and 26.93 Å³ per atom, which is 19 meV per atom lower, and which the energy above the hull doesn't count."]}, "run_times": {"this_property": ["r²SCAN+rVV10 single point with electric field gradients (5 atoms, 15×15×15 k-mesh): 85 s on 4 vCPUs (Intel Xeon).", "r²SCAN+rVV10 single point with electric field gradients on a coarser k-mesh as a check (5 atoms, 1,408 k-points): 33 s on 4 vCPUs (Intel Xeon).", "r²SCAN+rVV10 single point (5 atoms, 9×9×9 k-mesh): 17 s on 4 vCPUs (Intel Xeon).", "Together these used 9.0 vCPU-minutes."]}}